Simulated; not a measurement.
{"formula": "Li3Ni2RuO6", "space_group": "C2/m", "property": "Mössbauer parameters", "of": {"nucleus": "99Ru"}, "method": {"name": "r²SCAN", "program": "dft", "known_error": "In our tests its isomer shifts missed 11 measured ones by 0.06 mm/s on average, of a range of 1.9."}, "notes": ["The parameters are for atoms at rest. Velocities are for the γ ray of 89.4 keV. They are calculated without the U, on the structure and in the magnetic order that r²SCAN+U gave. The coupling is eQVzz, for the excited level's tabulated quadrupole moment Q of +231 mb (Stone, IAEA, INDC(NDS)-0833, 2021).", "The hyperfine field rests on the calculated magnetic order, leaves out its orbital and dipolar parts, which can be as large, and isn't given as a value. In our tests on two oxides, with parallel spins, it was 0.9 and 2.9 times the measured one.", "The isomer shift is against Ru metal, from the density at the nucleus by a straight line that is fitted to the measured shifts of 11 sites. Four of those are complex ions, which we calculated in salts of our own choice. We haven't compared this nucleus's calculated couplings with measured ones.", "The gradients are those of the magnetic state, whose order, uneven filling of the orbitals or slight distortion can give a site a gradient or an asymmetry that the structure's symmetry forbids.", "The gradient at Ru depends on how its open d shell is filled, which spin–orbit coupling, left out here, can change. In our tests on four salts of Fe with nearly degenerate d orbitals, the splittings were mostly 1.6 to 3 times too large.", "The remaining notes are on the crystal's structure and ground state.", "r²SCAN+U can choose the wrong magnetic order, or give one to a crystal that really has none."], "caution": "The crystal's structure or ground state is in some doubt; see the notes after the results.", "values": {"sites": {"Ru": {"isomer_shift_mm_per_s": 0.03, "quadrupole_coupling_mm_per_s": -0.12, "Vzz_1e21_V_per_m2": -1.51, "asymmetry": 0.68, "Vzz_axis": "at 16° to its shortest bond (to O)", "contact_hyperfine_field_T": null}}}, "structure": {"cell": {"a": 5.123, "b": 8.864, "c": 5.071, "beta": 109.84}, "sites": [["Li", "2a", 0, 0, 0], ["Li", "4g", 0, 0.3313, 0], ["Ni", "4h", 0, 0.1667, 0.5], ["Ru", "2d", 0, 0.5, 0.5], ["O", "4i", 0.2591, 0, 0.7288], ["O", "8j", 0.2366, 0.341, 0.733]], "relaxed_in": "r²SCAN+U (U = 2.4 eV on Ni)", "starting_structure": "a calculated one from the Alexandria database"}, "ground_state": {"method": "r²SCAN+U", "program": "dft", "energy_above_hull_meV_per_atom": 0, "magnetic_order": "antiferromagnetic"}, "notes_on_the_results": {"notes": ["At Ru the calculation gives a contact hyperfine field of size 43.7 T.", "By Löwdin's projections, Ru's d orbitals hold 6.02 electrons, and dxy + dx²−y² − (dxz + dyz)/2 − dz² is 0.00, with z along the axis of Vzz. These counts move charge from anions to cations, so they compare only between sites with like neighbours, and to about 0.03 electron. A positive imbalance makes Vzz more positive, but uneven p orbitals, which aren't counted, often outweigh it.", "The remaining notes are on the crystal's structure and ground state.", "The crystal has moments on Ru, which has no U, and in our tests on such compounds the gap in r²SCAN+U was typically a third of HSE06's.", "The ground state leaves out spin–orbit coupling, which is strong on Ru, and can change or remove the moments, and with them the order and any gap."]}, "run_times": {"this_property": ["r²SCAN single point (24 atoms, 42 k-points, spin-polarised): 14 s on 4 vCPUs (Intel Xeon).", "r²SCAN single point (24 atoms, 192 k-points, spin-polarised): 12 s on 16 vCPUs (Intel Xeon).", "r²SCAN single point with electric field gradients (24 atoms, 192 k-points, spin-polarised): 13 s on 16 vCPUs (AMD EPYC).", "r²SCAN single point (24 atoms, 192 k-points, spin-polarised): 43 s on 16 vCPUs (Intel Xeon).", "Together these used 19 vCPU-minutes."]}}